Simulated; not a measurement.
{"formula": "C8H20Br2CoO6", "space_group": "P-1", "property": "band gap and magnetic moments under pressure", "method": {"name": "r²SCAN+rVV10, from cells of slightly less and more volume with the shape and atoms relaxed, at 0 K", "program": "dft", "known_error": "In our tests of r²SCAN on nine mostly stiff crystals without moments, the gap's dE/d ln V was on average 1.0 eV from the measured one and its dE/dP 7 meV per GPa, though a soft crystal's error per GPa can be many times that, and those tests say nothing of a magnet's slopes."}, "notes": ["Its molecules, chains or layers are only weakly bound to one another, so the modulus, and any slope per GPa, is rough.", "The remaining notes are on the crystal's structure and ground state.", "Without a U, the gap in r²SCAN+rVV10 of a compound with moments on an open d shell can be several times too narrow.", "r²SCAN+rVV10 can choose the wrong magnetic order, or give one to a crystal that really has none."], "caution": "Some of these results are doubtful; see the notes after them.", "structure": {"cell": {"a": 5.716, "b": 6.86, "c": 10.062, "alpha": 99.77, "beta": 102.04, "gamma": 111.76}, "sites": [["Co", "1a", 0, 0, 0], ["H", "2i", 0.1609, 0.2516, 0.7913], ["H", "2i", 0.1609, 0.4851, 0.9023], ["H", "2i", 0.2343, 0.6306, 0.3586], ["H", "2i", 0.2665, 0.9549, 0.2347], ["H", "2i", 0.2637, 0.7418, 0.5379], ["H", "2i", 0.3023, 0.1053, 0.6065], ["H", "2i", 0.3024, 0.2507, 0.4748], ["H", "2i", 0.3539, 0.5693, 0.1493], ["H", "2i", 0.4533, 1.0007, 0.1381], ["H", "2i", 0.4921, 0.3969, 0.2153], ["C", "2i", 0.2729, 0.3886, 0.8852], ["C", "2i", 0.332, 0.7779, 0.447], ["C", "2i", 0.3713, 0.1373, 0.5151], ["C", "2i", 0.4645, 0.4722, 0.1297], ["O", "2i", 0.2495, 0.9374, 0.4042], ["O", "2i", 0.2673, 0.9366, 0.1356], ["O", "2i", 0.3109, 0.2977, 0.0028], ["Br", "2i", 0.0981, 0.817, 0.7875]], "relaxed_in": "r²SCAN+rVV10", "starting_structure": "a measured one from the Crystallography Open Database"}, "values": {"gap_slope_with_pressure_meV_per_GPa": -23.1, "gap_slope_with_log_volume_eV": 0.3, "least_direct_gap_slope_with_log_volume_eV": 0.29, "log_moment_slope_with_log_volume": -0.01, "hydrostatic_bulk_modulus_GPa": 13.1}, "ground_state": {"method": "r²SCAN+rVV10", "program": "dft", "energy_above_hull_meV_per_atom": 161, "band_gap_eV": 1.83, "magnetic_order": "ferromagnetic", "kind_of_order_is_decided_in_this_method": false}, "notes_on_the_results": {"notes": ["With 2% less and more volume (steps of 0.02 in ln V), and the shape and atoms relaxed, in the same magnetic order, the pressure changes by +0.28 and −0.24 GPa, which is a bulk modulus of 13.1 GPa. Each 1% of volume changes a by 0.42%, b by 0.40% and c by 0.33%, and the angles too.", "The r²SCAN+rVV10 gap changes by −6 meV when squeezed and by +6 meV when stretched, so dE/d ln V is 0.30 eV and dE/dP is −23.1 meV per GPa.", "The gap stays direct, so the least direct gap has nearly the same slope.", "The integral of the spin density's size, which is 0.08 μB per atom, changes by +0.01% when squeezed and by −0.01% when stretched, so d ln m/d ln V is −0.01. The net moment doesn't change.", "A slope of under 1 eV in the volume is within the method's error, so even its sign is unsure.", "The remaining notes are on the crystal's structure and ground state.", "The magnetic order is undecided, since the lowest states are too close to rank with confidence."]}, "run_times": {"this_property": ["r²SCAN+rVV10 relaxation in a fixed cell, 9 runs (37 atoms, 126 k-points, spin-polarised): from 28 s (1 step) to 1.8 min (8 steps) on 16 vCPUs (AMD EPYC), summing to 9.4 min.", "r²SCAN+rVV10 single point with band energies, 3 runs (37 atoms, 126 k-points, bands at 79 k-points, spin-polarised): 29 to 32 s each on 16 vCPUs (AMD EPYC), summing to 92 s.", "Together these used 2.9 vCPU-hours."]}}